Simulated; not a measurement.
{"formula": "Cu2HgSiTe2Se2", "space_group": "C2", "property": "second-order optical susceptibility", "method": {"name": "r²SCAN perturbation theory to third order, for the electrons at low frequency with the ions held, on the structure from r²SCAN+rVV10", "program": "The DFT code, with our own scripts for the figures over directions", "known_error": "The error of these figures isn't known, since our tests against measurement counted no such run."}, "notes": ["The response has local fields but no excitons, and keeps r²SCAN's own gap, which is about 0.3 eV on its k-mesh, though a mesh can miss the band edges.", "Copper's filled 3d levels lie too high in r²SCAN, which often makes the gap far too narrow, so the electrons' response may be several times too large.", "The values leave out spin–orbit coupling.", "The remaining notes are on the crystal's structure and ground state.", "r²SCAN+rVV10 puts Cu's and Ag's filled d levels too high, so such a compound's gap is typically 0.6 to 1.1 eV too narrow, and can close."], "caution": "Some of these results are doubtful; see the notes after them.", "structure": {"cell": {"a": 12.661, "b": 5.932, "c": 5.909, "beta": 116.7}, "sites": [["Cu", "4c", 0.2499, 0, 0.2774], ["Hg", "2a", 0, 0.507, 0], ["Si", "2b", 0, 0.0332, 0.5], ["Te", "4c", 0.1391, 0.7859, 0.8607], ["Se", "4c", 0.1297, 0.2366, 0.4011]], "relaxed_in": "r²SCAN+rVV10", "starting_structure": "a calculated one from the Open Quantum Materials Database"}, "values": {"powder_d_pm_per_V": null, "largest_d_with_pump_and_harmonic_polarised_alike_pm_per_V": null}, "ground_state": {"method": "r²SCAN+rVV10", "program": "dft", "energy_above_hull_meV_per_atom": 31, "magnetic_order": "none"}, "notes_on_the_results": {"notes": ["This run failed a check, so its figures are only in these notes, as calculated, and aren't given as values. In r²SCAN+rVV10 the gap is only 0.23 eV, under our limit of 0.3 eV, below which a response of third order may be far off. In r²SCAN+rVV10 the least direct gap is only 0.23 eV, under our limit of 0.7 eV, below which a response of third order depends strongly on the gap, and may not be converged.", "d = χ⁽²⁾/2 in pm/V, with x along a, y along b and z normal to both: d₂₃ = −329, d₁₄ = −171, d₁₆ = +114, d₂₂ = −95.5, and symmetry gives the rest.", "Kurtz and Perry's root mean square over orientations, as for a powder, is 267 pm/V. With the pump and its harmonic polarised alike, d reaches 467 pm/V, at θ = 41° from z and φ = 67° from x.", "The electrons' refractive index at low frequency is 3.465 for light polarised at θ = 79° from z and φ = 180° from x; 3.555 along b; 3.567 at θ = 11° from z and φ = 0° from x (x lies along a, and z is normal to a and b). Miller's ratio, the powder's d over the cube of the mean susceptibility of 11.5, is 0.177 pm/V. The run bounds its own numerical error at 0.52 pm/V in an entry of d."]}, "run_times": {"this_property": ["r²SCAN DFPT Raman tensors and χ⁽²⁾ with their ground state (8 atoms, 4×4×4 k-mesh, 8×8×8 k-mesh for the density and further k-points of its own for the field's response): 37 min on 16 vCPUs (AMD EPYC)."]}}